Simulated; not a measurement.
{"material": "amorphous Zn₅₈In₄₂ oxide", "family": "amorphous oxide semiconductors", "design": {"base": "In", "second": "Zn", "second_percent": 58, "third": null, "third_percent": 0, "fourth": null, "fourth_percent": 0}, "nominal_atomic_percent": {"In": 19.0, "O": 54.75, "Zn": 26.24}, "method": "One cell of this glass, which learned potentials quenched from the melt and DFT then relaxed. One cell's values scatter about the glass's. Springs kept the hot anions from pairing. So fast a quench leaves more disorder than a real glass has, and the composition may really crystallise or unmix. VASP then calculated the cells in r²SCAN+rVV10 at one k-point, without spin. A cell counts as relaxed if no force is over 0.15 eV/Å. A learned potential proposes how the ions follow a strain or a field, and directions in which it slides are pinned. That can leave one cell's modulus a fifth too high. The moduli are Voigt's averages, an upper bound. Neighbours are counted within 1.32 times the cation's usual distance to its three nearest anions, and their means are over the cations. The mean bond length averages each kind of bond's median. The formation energy is from the elements' crystals and molecules, whose runs had their own cutoff and k-meshes, with no correction. The electrons' responses are plain r²SCAN's. The spectrum is of independent electrons on a finer mesh, with the empty bands raised by HSE06's shift. Tauc's line is fitted where α is 30,000 to 200,000 per cm, and no gap is given where it ends well below the cells' lowest transitions. The index is at 633 nm, from ε∞ in a finite field, with that spectrum's dispersion.", "check_against_measurements": {"summary": "Against measurements on dense films and bulk glasses of oxides and oxynitrides, this method's mean error, and its root-mean-square error in a change, were: density 1% low and 5% (45 cases); Young's modulus 18% low and 21% (29 cases); index 1% high and 3% (34 cases); dielectric constant κ 3% low and 37% (76 cases); Tauc gap 13% low and 23% (31 cases, and 1 with no value). Over amorphous materials of all sorts, they were 1% high and 2% for 50 bond lengths, and 1% high and 13% for 53 coordination numbers. No formation energy or thermal conductivity was compared.", "properties": {"density": {"bar": "met", "least_change_taken_as_resolved": "12%"}, "Young's modulus": {"bar": "missed, with an error in a change of 21% (23% among films), against a bar of 11% and 64% for predicting no change", "least_change_taken_as_resolved": "26%"}, "refractive index": {"bar": "missed, with an error in a change of 4.1% among films, against a bar of 3.5% and 19% for predicting no change", "least_change_taken_as_resolved": "7%"}, "dielectric constant κ": {"bar": "missed, with an error in a change of 37% (45% among films), against a bar of 15% and 90% for predicting no change", "least_change_taken_as_resolved": "57%"}, "mean bond length": {"bar": "missed, with an error in a change of 2.7% among films, against a bar of 2% and 22% for predicting no change", "least_change_taken_as_resolved": "4%"}, "mean coordination number": {"bar": "missed, with an error in a change of 13% (15% among films), against a bar of 10% and 69% for predicting no change", "least_change_taken_as_resolved": "17%"}}}, "atoms_in_the_cell": {"In": 20, "O": 57, "Zn": 27}, "density_g_per_cm3": 6.476, "youngs_modulus_gpa": 107.364, "mean_coordination": 4.787, "mean_bond_length_angstrom": 2.078, "formation_energy_ev_per_atom": -1.67, "bulk_modulus_gpa": 118.635, "shear_modulus_gpa": 39.789, "failures": [], "structure_from_the_learned_potential": {"cubic_cell_side_angstrom": 10.867, "positions_angstrom": {"In": [[9.538, 0.317, 5.044], [5.715, 6.847, 9.09], [3.629, 9.534, 10.801], [2.651, 1.684, 10.683], [6.265, 9.853, 8.017], [9.121, 10.102, 1.724], [3.306, 2.335, 5.833], [0.539, 7.339, 1.284], [6.98, 8.942, 4.628], [2.125, 5.662, 4.429], [6.404, 1.17, 0.292], [10.235, 8.094, 4.145], [0.771, 2.001, 7.645], [7.974, 5.975, 6.485], [5.667, 2.217, 8.432], [3.319, 5.735, 0.9], [0.99, 3.575, 1.792], [0.421, 9.864, 9.574], [6.104, 8.071, 1.314], [4.072, 3.112, 2.838]], "O": [[9.515, 4.724, 5.504], [0.703, 1.649, 0.86], [2.928, 0.033, 1.426], [10.326, 0.991, 8.931], [10.085, 1.948, 6.247], [4.837, 8.779, 9.229], [10.647, 8.463, 8.1], [3.384, 1.019, 4.157], [8.072, 8.377, 1.373], [8.566, 7.77, 5.594], [2.09, 0.724, 6.642], [4.581, 1.394, 10.037], [3.008, 3.395, 1.029], [5.69, 7.791, 3.381], [5.643, 1.915, 2.175], [9.7, 3.737, 10.431], [0.727, 6.714, 5.51], [4.246, 3.455, 7.416], [7.582, 2.787, 7.54], [10.27, 3.54, 3.076], [1.776, 3.028, 9.2], [3.164, 9.119, 4.662], [1.664, 8.269, 10.492], [7.039, 0.579, 9.165], [0.424, 0.94, 3.85], [4.913, 5.002, 2.133], [0.174, 9.564, 5.416], [8.181, 1.943, 4.29], [6.581, 6.374, 0.04], [7.943, 4.463, 1.981], [9.184, 5.37, 8.1], [2.294, 10.753, 9.478], [3.749, 5.876, 9.629], [4.036, 6.015, 5.204], [9.564, 9.879, 10.578], [9.84, 6.82, 10.719], [2.771, 8.411, 7.456], [7.581, 8.2, 8.615], [1.182, 5.683, 8.361], [7.006, 5.152, 4.798], [10.09, 6.539, 2.824], [6.667, 3.297, 10.191], [8.459, 1.211, 1.166], [2.174, 3.759, 3.623], [4.834, 0.456, 7.148], [1.469, 3.559, 6.206], [8.737, 9.742, 3.754], [5.554, 10.129, 0.959], [5.915, 10.672, 4.019], [8.182, 10.506, 6.665], [5.026, 3.101, 4.791], [5.66, 8.777, 6.261], [6.168, 5.676, 7.491], [2.248, 6.749, 2.654], [0.205, 9.246, 2.263], [4.031, 7.799, 1.13], [1.205, 5.337, 0.596]], "Zn": [[2.995, 4.431, 8.513], [5.642, 5.884, 3.716], [0.514, 4.457, 9.824], [5.31, 4.641, 6.075], [1.145, 0.167, 2.193], [8.468, 3.115, 5.837], [8.465, 8.248, 10.337], [3.587, 8.161, 3.061], [8.199, 3.949, 9.084], [0.161, 5.132, 6.672], [8.99, 5.118, 3.633], [8.95, 8.836, 7.248], [3.199, 10.377, 7.792], [10.32, 6.708, 8.87], [2.413, 7.23, 8.996], [6.312, 1.715, 4.122], [8.584, 1.056, 8.001], [8.605, 2.646, 2.485], [1.788, 10.67, 4.812], [4.532, 10.476, 5.344], [4.595, 0.143, 2.529], [9.867, 1.75, 10.705], [4.011, 7.783, 6.027], [0.369, 2.797, 4.638], [1.078, 8.32, 6.581], [8.979, 5.393, 0.722], [6.338, 4.527, 0.796]]}}, "structure_relaxed_by_dft": {"cubic_cell_side_angstrom": 10.844, "positions_angstrom": {"In": [[9.518, 0.324, 5.029], [5.706, 6.835, 9.073], [3.625, 9.512, 10.781], [2.648, 1.677, 10.657], [6.266, 9.836, 7.995], [9.097, 10.081, 1.721], [3.306, 2.326, 5.821], [0.536, 7.32, 1.282], [6.967, 8.924, 4.618], [2.11, 5.641, 4.422], [6.394, 1.161, 0.289], [10.218, 8.08, 4.136], [0.77, 1.993, 7.627], [7.961, 5.966, 6.477], [5.655, 2.21, 8.41], [3.309, 5.721, 0.894], [0.98, 3.561, 1.78], [0.421, 9.848, 9.556], [6.094, 8.043, 1.318], [4.058, 3.096, 2.834]], "O": [[9.512, 4.719, 5.499], [0.7, 1.635, 0.849], [2.928, 0.033, 1.424], [10.315, 0.976, 8.909], [10.054, 1.939, 6.254], [4.841, 8.772, 9.208], [10.635, 8.456, 8.08], [3.376, 1.029, 4.125], [8.06, 8.348, 1.381], [8.549, 7.751, 5.576], [2.095, 0.719, 6.629], [4.569, 1.368, 10.002], [3.005, 3.384, 1.019], [5.673, 7.771, 3.384], [5.641, 1.918, 2.161], [9.669, 3.729, 10.422], [0.723, 6.72, 5.49], [4.23, 3.442, 7.406], [7.551, 2.796, 7.518], [10.24, 3.534, 3.062], [1.768, 3.019, 9.18], [3.143, 9.101, 4.651], [1.658, 8.256, 10.476], [7.039, 0.575, 9.147], [0.421, 0.942, 3.843], [4.884, 4.988, 2.137], [0.153, 9.557, 5.424], [8.174, 1.937, 4.282], [6.576, 6.35, 0.041], [7.902, 4.457, 1.985], [9.158, 5.364, 8.098], [2.29, 10.732, 9.458], [3.748, 5.872, 9.607], [4.021, 5.99, 5.197], [9.545, 9.854, 10.562], [9.824, 6.808, 10.697], [2.784, 8.397, 7.447], [7.569, 8.169, 8.583], [1.182, 5.671, 8.34], [7.01, 5.132, 4.787], [10.057, 6.525, 2.81], [6.637, 3.282, 10.172], [8.433, 1.202, 1.162], [2.157, 3.741, 3.613], [4.834, 0.475, 7.119], [1.475, 3.553, 6.199], [8.716, 9.725, 3.745], [5.557, 10.098, 0.95], [5.905, 10.647, 4.009], [8.138, 10.484, 6.637], [5.02, 3.095, 4.777], [5.648, 8.763, 6.249], [6.149, 5.675, 7.47], [2.237, 6.724, 2.648], [0.21, 9.221, 2.267], [4.024, 7.778, 1.122], [1.201, 5.321, 0.589]], "Zn": [[2.987, 4.428, 8.498], [5.634, 5.86, 3.714], [0.504, 4.443, 9.797], [5.302, 4.618, 6.072], [1.143, 0.163, 2.191], [8.445, 3.122, 5.824], [8.44, 8.223, 10.313], [3.574, 8.135, 3.053], [8.165, 3.951, 9.074], [0.167, 5.129, 6.665], [8.958, 5.108, 3.628], [8.949, 8.831, 7.221], [3.217, 10.361, 7.786], [10.3, 6.709, 8.852], [2.402, 7.218, 8.977], [6.307, 1.71, 4.112], [8.575, 1.065, 7.972], [8.571, 2.644, 2.469], [1.782, 10.648, 4.798], [4.515, 10.448, 5.33], [4.59, 0.135, 2.526], [9.832, 1.74, 10.677], [4.012, 7.754, 6.016], [0.366, 2.807, 4.624], [1.102, 8.324, 6.56], [8.947, 5.386, 0.723], [6.301, 4.498, 0.806]]}}, "run_times": ["melt and quench on the learned potential PET-MAD-S 1.6 (with VASP's single points, to correct its pressure), 6 runs (97 to 104 atoms): 3,026 to 4,741 s each on 16 vCPUs (AMD EPYC).", "r²SCAN+rVV10 relaxation in VASP, 6 runs (97 to 104 atoms): 746 to 2,180 s each on 16 vCPUs (AMD EPYC, Intel Xeon).", "r²SCAN response to a field in VASP, 4 runs (97 to 104 atoms): 2,205 to 3,987 s each on 16 vCPUs (AMD EPYC, Intel Xeon).", "r²SCAN+rVV10 force constants in VASP, 4 runs (97 to 104 atoms): 1,562 to 2,227 s each on 16 vCPUs (AMD EPYC, Intel Xeon).", "r²SCAN+rVV10 elastic constants in VASP, 6 runs (97 to 104 atoms): 2,144 to 5,526 s each on 16 vCPUs (AMD EPYC, Intel Xeon).", "HSE06 levels in VASP, 4 runs (97 to 104 atoms): 384 to 464 s each on 16 vCPUs (AMD EPYC).", "r²SCAN optical spectrum in VASP, 4 runs (97 to 104 atoms): 1,609 to 2,243 s each on 16 vCPUs (AMD EPYC, Intel Xeon)."]}